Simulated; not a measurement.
{"formula": "CaCrAs2", "space_group": "R-3m", "property": "plasma frequency and Fermi velocity", "method": {"name": "r²SCAN", "program": "The DFT code and BoltzTraP2 26.3.1", "known_error": "In our tests on 28 metals, its plasma frequencies missed the measured ones by 13% in the median and were mostly too high, most of all in the magnets Fe and FeSn, at 1.7 and 2.6 times the measured."}, "notes": ["BoltzTraP2 interpolated the bands from 338 irreducible k-points. The sums over the Fermi surface are at 300 K, without spin–orbit coupling. The plasma frequency is Drude's, unscreened. All electrons are taken to have one mean free path λ, which isn't calculated. Correlations that make electrons heavier are left out.", "These are the figures of the magnetic order that is given, and can change much with that order.", "The remaining notes are on the crystal's structure and ground state.", "r²SCAN puts the magnetic metals Cr, Fe and Co too low in energy beside many of their compounds, so one that has been made can seem unstable, most of all where that element is among its competing phases.", "r²SCAN can give a metal moments that are too large, or that the real one lacks, and can choose the wrong order."], "caution": "The crystal's structure or ground state is in some doubt; see the notes after the results.", "values": {"plasma_frequency_eV": 3.23, "rms_fermi_velocity_1e5_m_per_s": 4.59, "resistivity_times_mean_free_path_1e-16_ohm_m2": 22.4, "lowest_plasma_frequency_eV": 1.36, "highest_plasma_frequency_eV": 3.84, "resistivity_times_mean_free_path_along_best_axis_1e-16_ohm_m2": 15.9, "resistivity_times_mean_free_path_along_worst_axis_1e-16_ohm_m2": 127}, "structure": {"cell": {"a": 3.867, "c": 19.146}, "sites": [["Ca", "3a", 0, 0, 0], ["Cr", "3b", 0, 0, 0.5], ["As", "6c", 0, 0, 0.2328]], "relaxed_in": "r²SCAN", "starting_structure": "a calculated one from the Alexandria database"}, "ground_state": {"method": "r²SCAN", "program": "dft", "energy_above_hull_meV_per_atom": 77, "magnetic_order": "antiferromagnetic", "kind_of_order_is_decided_in_this_method": false}, "notes_on_the_results": {"notes": ["The plasma frequency is 3.84 eV in the ab plane and 1.36 along c, with a root mean square of 3.23. On their own k-mesh, these sums have 0.39 states per eV and atom at the Fermi level.", "The resistivity times λ is 15.9 × 10⁻¹⁶ Ω m² in the ab plane and 127 along c, with a harmonic mean of 22.4.", "The remaining notes are on the crystal's structure and ground state.", "The magnetic order is undecided, since the lowest states are too close to rank with confidence."]}, "run_times": {"this_property": ["r²SCAN single point with band energies, 5 runs (8 atoms, 1,568 k-points, spin-polarised): from 16 s (bands at 49 k-points) to 37 s (bands at 320 k-points) on 16 vCPUs, summing to 2.4 min.", "BoltzTraP2, band interpolation and Boltzmann transport, 3 runs (8 atoms, 12 bands): from 7 s (49 irreducible k-points) to 8 s (338 irreducible k-points) on 4 vCPUs (AMD EPYC), summing to 22 s.", "Together these used 40 vCPU-minutes."]}}